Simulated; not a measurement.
{"formula": "Co3(N2H4)2(N3)6", "space_group": "P2_1/c", "property": "refractive index and optical absorption", "method": {"name": "r²SCAN by independent particles, moved to HSE06's gap, without excitons, local fields, phonons or spin–orbit coupling", "program": "dft", "known_error": "We have no test on magnets, and in our tests on 54 other crystals with direct gaps over 1.2 eV, it missed the refractive index measured below the gap by 3% on average."}, "notes": ["HSE06 can open a false gap in a magnetic chalcogenide, pnictide or intermetallic compound of V, Cr, Fe, Co or Ni that is really a metal, or make a real gap far too wide: in one of our tests three times the measured one.", "The onsets share the error of HSE06's gap. In our tests on 44 magnetic insulators of 3d metals, HSE06 missed the measured gap, mostly an edge of absorption, by 0.7 eV on average, and was usually too wide.", "The remaining notes are on the crystal's structure and ground state.", "r²SCAN makes azides too stable beside N₂. So an azide can seem stable though the real one would release energy by giving off N₂.", "r²SCAN can choose the wrong magnetic order, or give one to a crystal that really has none."], "caution": "Some of these results are doubtful; see the notes after them.", "structure": {"cell": {"a": 9.75, "b": 6.999, "c": 13.309, "beta": 128.42}, "sites": [["Co", "2a", 0, 0, 0], ["Co", "4e", 0.2963, 0.0474, 0.9202], ["N", "4e", 0.0443, 0.1426, 0.2247], ["N", "4e", 0.0682, 0.5859, 0.3804], ["N", "4e", 0.1545, 0.1949, 0.3281], ["N", "4e", 0.1833, 0.2244, 0.062], ["N", "4e", 0.2068, 0.6648, 0.6531], ["N", "4e", 0.2172, 0.6878, 0.1987], ["N", "4e", 0.2305, 0.5375, 0.2438], ["N", "4e", 0.3415, 0.153, 0.0877], ["N", "4e", 0.4405, 0.5623, 0.118], ["N", "4e", 0.453, 0.6904, 0.07], ["N", "4e", 0.4666, 0.6784, 0.5191], ["H", "4e", 0.1322, 0.1838, 0.487], ["H", "4e", 0.2143, 0.1928, 0.6372], ["H", "4e", 0.3912, 0.0535, 0.1583], ["H", "4e", 0.4286, 0.2633, 0.1221]], "relaxed_in": "r²SCAN", "starting_structure": "a measured one from the Crystallography Open Database"}, "values": {"refractive_index_at_long_wavelengths": 1.87, "electronic_permittivity": 3.51, "refractive_index_at_589_nm": 1.92, "refractive_index_at_589_nm_by_polarisation": {"at 5° from a": 1.69, "nearly perpendicular to the ab plane": 1.99, "along b": 2.07}, "birefringence_at_long_wavelengths": 0.348, "birefringence_at_589_nm": 0.38, "abbe_number": 23, "onset_of_direct_absorption_at_1_per_μm_eV": 3.64, "onset_above_band_gap_eV": 0.28, "onset_of_direct_absorption_at_10_per_μm_eV": 4.84, "direct_absorption_at_589_nm_per_μm": 0, "efficiency_of_an_ideal_solar_cell_0.5_μm_thick_by_direct_absorption_percent": 0.7}, "ground_state": {"method": "r²SCAN", "program": "dft", "energy_above_hull_meV_per_atom": 368, "magnetic_order": "ferromagnetic"}, "notes_on_the_results": {"notes": ["Every transition is moved up by 2.36 eV, which makes the least direct gap 3.62 eV, as in HSE06. The band gap in HSE06 is 3.36 eV, and without a phonon or the flip of a spin nothing is absorbed between the two.", "The transition across r²SCAN's least direct gap, at Γ, is weak: its Kane energy 2|p|²/m is 0.01 eV, as a mean over polarisations. The first transition at that point whose mean Kane energy is 1 eV or more lies 2.39 eV higher.", "Some polarisation reaches 1 per μm at 3.62 eV, and at 3.78 eV all of them do, a spread of 0.15 eV. The first polarisation lies nearly perpendicular to the ab plane and the last at 3° from a, 83° apart.", "Up to 11 eV, the mean ε₂, smoothed by 0.1 eV, has peaks of 0.79 at 3.9 eV, 1.9 at 5.3 eV, 5.7 at 7.3 eV and 4.7 at 8.2 eV.", "The shift exceeds the gap that it corrects, so the strength of the absorption near the edge is uncertain. Where that absorption is strong, the index is uncertain too, even at long wavelengths. In a magnet one shift for all transitions is crude, and those within an ion's own shell, which colour many such crystals, are missing.", "The remaining notes are on the crystal's structure and ground state.", "Without a U, the gap in r²SCAN of a compound with moments on an open d shell can be several times too narrow."]}, "run_times": {"this_property": ["HSE06 single point with band energies (66 atoms, 12 k-points, bands at 6 k-points, spin-polarised): 94 s on 32 vCPUs (AMD EPYC).", "r²SCAN single point with independent-particle optics (66 atoms, 72 k-points, 36-point k-mesh for the optics, 375 bands, k·p interpolation between the k-points, spin-polarised): 4.0 min on 16 vCPUs (AMD EPYC).", "r²SCAN single point with independent-particle optics (66 atoms, 72 k-points, 1 k-point for the optics, 110 empty bands, spin-polarised): 5.3 min on 16 vCPUs (AMD EPYC).", "Together these used 3.3 vCPU-hours."]}}